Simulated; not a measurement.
{"formula": "Y2Rh3PtIn2", "space_group": "P3m1", "property": "Bader charges", "method": {"name": "r²SCAN, with Bader's analysis of the density", "program": "our DFT code", "known_error": "In our tests on over 100 crystals, our DFT code's and VASP's mean charges of an element differed by 0.01 e in the median, and by about 0.3 e at most, in perchlorates, where our DFT code's match a calculation with all the electrons."}, "notes": ["Sites are numbered by element in the order of the structure's list, and are given only where an element's atoms differ by 0.05 e or more.", "A Bader charge is not an oxidation state: in a salt it's usually smaller, and in an alloy it also counts how the atoms share the space.", "Our own script averages the atoms' charges, and gives any maximum of the density on a bond between two like atoms of a non-metal or metalloid to those atoms.", "Electrons between the atoms, as in an electride, count as an atom's unless the density has a maximum there.", "The values leave out spin–orbit coupling."], "values": {"mean_charges_e": {"Y": 1.74, "Rh": -0.99, "Pt": -1.34, "In": 0.41}, "charges_of_unlike_sites_e": {"Rh1": -1.02, "Rh2": -0.97, "Rh3": -0.98, "In1": 0.32, "In2": 0.5}, "mean_basin_volumes_Å3": {"Y": 14.8, "Rh": 21.4, "Pt": 24.5, "In": 19.0}}, "structure": {"cell": {"a": 4.508, "c": 8.882}, "sites": [["Y", "1a", 0, 0, 0], ["Y", "1b", "1/3", "2/3", 0.4949], ["Rh", "1a", 0, 0, 0.3352], ["Rh", "1a", 0, 0, 0.659], ["Rh", "1b", "1/3", "2/3", 0.1622], ["Pt", "1b", "1/3", "2/3", 0.838], ["In", "1c", "2/3", "1/3", 0.248], ["In", "1c", "2/3", "1/3", 0.7404]], "relaxed_in": "r²SCAN", "starting_structure": "a calculated one from the Open Quantum Materials Database"}, "ground_state": {"method": "r²SCAN", "program": "our DFT code", "energy_above_hull_meV_per_atom": 100, "magnetic_order": "none"}, "run_times": {"this_property": ["Our DFT code, r²SCAN single point with Bader charges (8 atoms, 726 k-points): 46 s on 4 vCPUs (Intel Xeon)."]}}